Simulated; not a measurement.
{"material": "amorphous Ga₁O₀.₉₁N₀.₃₉ on GaN", "family": "amorphous insulators on GaN and silicon carbide", "design": {"channel": "GaN", "host": "Ga", "guest": null, "share": 0.2, "nitrogen": 0.3}, "what": "one periodic stack of amorphous Ga₁O₀.₉₁N₀.₃₉ and GaN(0001), with two interfaces", "formula": "Ga180H18N146O60", "method": "Quenched from the melt with the learned potential PET-MAD, and partly relaxed in r²SCAN with the channel's inner planes held. The barriers use this stack's line-up, HSE06 edges for the channel, and dielectric-dependent PBE0 edges for the vibrating glass. The channel is two mirrored halves, whose backs are capped with hydrogen and face each other across a gap.", "check_against_measurements": {"summary": "Barriers for holes were compared with 18 photoemission values from three groups, mostly of simple oxides on GaN. A change of insulator within one group's values was 0.63 eV off, against 1.03 eV for predicting no change, but among the metal oxides alone it was hardly better than predicting no change. Barriers for electrons failed the same check (1.6 eV off, no better than no change), and oxynitrides, the interface's own dipole and the other properties are unchecked.", "properties": {"barrier for holes": {"bar": "missed, with an error in a change of 0.63 eV, where 0.5 was allowed and predicting no change gives 1.03", "least_change_taken_as_resolved": "0.65 eV"}}, "failed": {"barrier for electrons": "an error in a change of 1.63 eV, against a bar of 0.50 and 1.60 for predicting no change"}}, "known_limit": "Against 12 measured cases on GaN and SiC, ten of this method's conduction edges were within about 0.8 eV, as often high as low. MgO's was about 3 eV too low, and that of an oxide of Al and Ti 1.5 eV too high. So a change in the barrier for electrons between insulators was no better than predicting none.", "caveats": ["By our own rule, a cell is partly crystallised if its cations' strongest Bragg peak is over half a perfect crystal's. Glassy ones have 0.15 to 0.4 of it, and some lie between.", "The hybrid's gaps of these glasses can miss those of real films by about 2 eV either way. Silica's is 9.9 eV against a measured 8.9 (Afanas'ev and Stesmans, 2000), and MgO's barriers on GaN are 2.3 eV for holes and 0.1 for electrons, against a measured 1.2 and 2.8 (Supardan and colleagues, 2019)."], "against_photoemission": "This very pair wasn't compared. In the check's Ga₂O₃ on GaN, the insulator's conduction edge over the channel's valence edge is 0.38 eV below one group's measured value, and the barrier for holes is within 0.1 eV of one group's measured value. Nitrogen moves the valence edge, and this design may miss by another amount.", "quench_ps": 13.8, "partly_crystallised": false, "strongest_bragg_peak_of_the_cations": 0.197, "barriers_ev": {"electrons": 0.015, "holes": 0.162}, "r2scan_gap_at_one_k_point_ev": 1.473, "largest_force_left_ev_angstrom": 0.045, "structure_from_learned_potential": {"lattice_angstrom": [[9.567, 5.524, 0.0], [-9.567, 5.524, 0.0], [0.0, 0.0, 48.323]], "sites_fractional": [["Ga", 0.9997, 0.4978, 0.5808], ["Ga", 0.1645, 0.832, 0.5803], ["Ga", 0.0033, 0.005, 0.5821], ["Ga", 0.1693, 0.3339, 0.581], ["Ga", 0.3336, 0.6654, 0.5784], ["Ga", 0.3341, 0.1694, 0.579], ["Ga", 0.5013, 0.5042, 0.5794], ["Ga", 0.671, 0.836, 0.5808], ["Ga", 0.4982, 0.9983, 0.5793], ["Ga", 0.6666, 0.3302, 0.5806], ["Ga", 0.8354, 0.6661, 0.579], ["Ga", 0.831, 0.1656, 0.5822], ["N", 0.1652, 0.6654, 0.5673], ["N", 0.3307, 0.9985, 0.5676], ["N", 0.1678, 0.169, 0.5667], ["N", 0.3332, 0.4999, 0.5666], ["N", 0.5021, 0.8326, 0.5674], ["N", 0.5018, 0.3369, 0.5666], ["N", 0.6699, 0.6696, 0.5671], ["N", 0.8344, 0.0021, 0.5677], ["N", 0.6658, 0.1631, 0.5668], ["N", 0.8346, 0.4985, 0.5672], ["N", 0.0013, 0.8358, 0.5677], ["N", 1.0, 0.3319, 0.5687], ["Ga", 0.1658, 0.6662, 0.5267], ["Ga", 0.3328, 0.9999, 0.5267], ["Ga", 0.1663, 0.1668, 0.5268], ["Ga", 0.333, 0.4992, 0.5264], ["Ga", 0.501, 0.8335, 0.5267], ["Ga", 0.5005, 0.3339, 0.5267], ["Ga", 0.667, 0.6672, 0.5266], ["Ga", 0.8337, 0.0007, 0.5274], ["Ga", 0.6671, 0.1664, 0.5268], ["Ga", 0.8332, 0.4992, 0.5268], ["Ga", 0.0003, 0.8345, 0.527], ["Ga", 0.9998, 0.3325, 0.5275], ["N", 0.0, 0.5, 0.5136], ["N", 0.1667, 0.8333, 0.5136], ["N", 0.0, 0.0, 0.5136], ["N", 0.1667, 0.3333, 0.5136], ["N", 0.3333, 0.6667, 0.5136], ["N", 0.3333, 0.1667, 0.5136], ["N", 0.5, 0.5, 0.5136], ["N", 0.6667, 0.8333, 0.5136], ["N", 0.5, 0.0, 0.5136], ["N", 0.6667, 0.3333, 0.5136], ["N", 0.8333, 0.6667, 0.5136], ["N", 0.8333, 0.1667, 0.5136], ["Ga", 0.0, 0.5, 0.4731], ["Ga", 0.1667, 0.8333, 0.4731], ["Ga", 0.0, 0.0, 0.4731], ["Ga", 0.1667, 0.3333, 0.4731], ["Ga", 0.3333, 0.6667, 0.4731], ["Ga", 0.3333, 0.1667, 0.4731], ["Ga", 0.5, 0.5, 0.4731], ["Ga", 0.6667, 0.8333, 0.4731], ["Ga", 0.5, 0.0, 0.4731], ["Ga", 0.6667, 0.3333, 0.4731], ["Ga", 0.8333, 0.6667, 0.4731], ["Ga", 0.8333, 0.1667, 0.4731], ["N", 0.1667, 0.6667, 0.4599], ["N", 0.3333, 1.0, 0.4599], ["N", 0.1667, 0.1667, 0.4599], ["N", 0.3333, 0.5, 0.4599], ["N", 0.5, 0.8333, 0.4599], ["N", 0.5, 0.3333, 0.4599], ["N", 0.6667, 0.6667, 0.4599], ["N", 0.8333, 1.0, 0.4599], ["N", 0.6667, 0.1667, 0.4599], ["N", 0.8333, 0.5, 0.4599], ["N", 0.0, 0.8333, 0.4599], ["N", 1.0, 0.3333, 0.4599], ["Ga", 0.1667, 0.6667, 0.4194], ["Ga", 0.3333, 1.0, 0.4194], ["Ga", 0.1667, 0.1667, 0.4194], ["Ga", 0.3333, 0.5, 0.4194], ["Ga", 0.5, 0.8333, 0.4194], ["Ga", 0.5, 0.3333, 0.4194], ["Ga", 0.6667, 0.6667, 0.4194], ["Ga", 0.8333, 1.0, 0.4194], ["Ga", 0.6667, 0.1667, 0.4194], ["Ga", 0.8333, 0.5, 0.4194], ["Ga", 0.0, 0.8333, 0.4194], ["Ga", 1.0, 0.3333, 0.4194], ["N", 0.0, 0.5, 0.4061], ["N", 0.1667, 0.8333, 0.4061], ["N", 0.0, 0.0, 0.4061], ["N", 0.1667, 0.3333, 0.4061], ["N", 0.3333, 0.6667, 0.4061], ["N", 0.3333, 0.1667, 0.4061], ["N", 0.5, 0.5, 0.4061], ["N", 0.6667, 0.8333, 0.4061], ["N", 0.5, 0.0, 0.4061], ["N", 0.6667, 0.3333, 0.4061], ["N", 0.8333, 0.6667, 0.4061], ["N", 0.8333, 0.1667, 0.4061], ["Ga", 0.0, 0.5, 0.3656], ["Ga", 0.1667, 0.8333, 0.3656], ["Ga", 0.0, 0.0, 0.3656], ["Ga", 0.1667, 0.3333, 0.3656], ["Ga", 0.3333, 0.6667, 0.3656], ["Ga", 0.3333, 0.1667, 0.3656], ["Ga", 0.5, 0.5, 0.3656], ["Ga", 0.6667, 0.8333, 0.3656], ["Ga", 0.5, 0.0, 0.3656], ["Ga", 0.6667, 0.3333, 0.3656], ["Ga", 0.8333, 0.6667, 0.3656], ["Ga", 0.8333, 0.1667, 0.3656], ["N", 0.1667, 0.6667, 0.3524], ["N", 0.3333, 1.0, 0.3524], ["N", 0.1667, 0.1667, 0.3524], ["N", 0.3333, 0.5, 0.3524], ["N", 0.5, 0.8333, 0.3524], ["N", 0.5, 0.3333, 0.3524], ["N", 0.6667, 0.6667, 0.3524], ["N", 0.8333, 1.0, 0.3524], ["N", 0.6667, 0.1667, 0.3524], ["N", 0.8333, 0.5, 0.3524], ["N", 0.0, 0.8333, 0.3524], ["N", 1.0, 0.3333, 0.3524], ["H", 0.3333, 1.0, 0.3313], ["H", 0.1667, 0.1667, 0.3313], ["H", 0.3333, 0.5, 0.3313], ["H", 0.5, 0.8333, 0.3313], ["H", 0.6667, 0.6667, 0.3313], ["H", 0.6667, 0.1667, 0.3313], ["H", 0.8333, 0.5, 0.3313], ["H", 0.0, 0.8333, 0.3313], ["H", 1.0, 0.3333, 0.3313], ["Ga", 0.0039, 0.501, 0.0015], ["Ga", 0.1659, 0.8317, 0.9996], ["Ga", 0.9961, 0.9934, 0.9996], ["Ga", 0.1672, 0.3353, 0.9978], ["Ga", 0.3291, 0.6651, 0.0012], ["Ga", 0.3315, 0.1681, 0.0014], ["Ga", 0.5012, 0.4969, 0.9988], ["Ga", 0.6614, 0.8273, 0.0018], ["Ga", 0.4978, 0.9997, 0.0005], ["Ga", 0.6716, 0.3316, 0.0012], ["Ga", 0.831, 0.6611, 0.9991], ["Ga", 0.8361, 0.1643, 0.9989], ["N", 0.1673, 0.6687, 0.0143], ["N", 0.3313, 0.9993, 0.0133], ["N", 0.1613, 0.1636, 0.0128], ["N", 0.3351, 0.5001, 0.0131], ["N", 0.4971, 0.833, 0.0135], ["N", 0.503, 0.3321, 0.0131], ["N", 0.6671, 0.6633, 0.0132], ["N", 0.8309, 0.9959, 0.0131], ["N", 0.6682, 0.1626, 0.0132], ["N", 0.8354, 0.4995, 0.0138], ["N", 0.9982, 0.8285, 0.0128], ["N", 0.9994, 0.3312, 0.013], ["Ga", 0.167, 0.6673, 0.0543], ["Ga", 0.3329, 0.9996, 0.0537], ["Ga", 0.1655, 0.1665, 0.0533], ["Ga", 0.3335, 0.4994, 0.0533], ["Ga", 0.4995, 0.8333, 0.054], ["Ga", 0.5008, 0.3337, 0.0537], ["Ga", 0.6669, 0.6656, 0.0536], ["Ga", 0.8336, 1.0, 0.0536], ["Ga", 0.6674, 0.1659, 0.0536], ["Ga", 0.8339, 0.5004, 0.0539], ["Ga", 0.9998, 0.8326, 0.0533], ["Ga", 0.0002, 0.3325, 0.0533], ["N", 0.0, 0.5, 0.067], ["N", 0.1667, 0.8333, 0.067], ["N", 0.0, 0.0, 0.067], ["N", 0.1667, 0.3333, 0.067], ["N", 0.3333, 0.6667, 0.067], ["N", 0.3333, 0.1667, 0.067], ["N", 0.5, 0.5, 0.067], ["N", 0.6667, 0.8333, 0.067], ["N", 0.5, 0.0, 0.067], ["N", 0.6667, 0.3333, 0.067], ["N", 0.8333, 0.6667, 0.067], ["N", 0.8333, 0.1667, 0.067], ["Ga", 0.0, 0.5, 0.1075], ["Ga", 0.1667, 0.8333, 0.1075], ["Ga", 0.0, 0.0, 0.1075], ["Ga", 0.1667, 0.3333, 0.1075], ["Ga", 0.3333, 0.6667, 0.1075], ["Ga", 0.3333, 0.1667, 0.1075], ["Ga", 0.5, 0.5, 0.1075], ["Ga", 0.6667, 0.8333, 0.1075], ["Ga", 0.5, 0.0, 0.1075], ["Ga", 0.6667, 0.3333, 0.1075], ["Ga", 0.8333, 0.6667, 0.1075], ["Ga", 0.8333, 0.1667, 0.1075], ["N", 0.1667, 0.6667, 0.1207], ["N", 0.3333, 1.0, 0.1207], ["N", 0.1667, 0.1667, 0.1207], ["N", 0.3333, 0.5, 0.1207], ["N", 0.5, 0.8333, 0.1207], ["N", 0.5, 0.3333, 0.1207], ["N", 0.6667, 0.6667, 0.1207], ["N", 0.8333, 1.0, 0.1207], ["N", 0.6667, 0.1667, 0.1207], ["N", 0.8333, 0.5, 0.1207], ["N", 0.0, 0.8333, 0.1207], ["N", 1.0, 0.3333, 0.1207], ["Ga", 0.1667, 0.6667, 0.1612], ["Ga", 0.3333, 1.0, 0.1612], ["Ga", 0.1667, 0.1667, 0.1612], ["Ga", 0.3333, 0.5, 0.1612], ["Ga", 0.5, 0.8333, 0.1612], ["Ga", 0.5, 0.3333, 0.1612], ["Ga", 0.6667, 0.6667, 0.1612], ["Ga", 0.8333, 1.0, 0.1612], ["Ga", 0.6667, 0.1667, 0.1612], ["Ga", 0.8333, 0.5, 0.1612], ["Ga", 0.0, 0.8333, 0.1612], ["Ga", 1.0, 0.3333, 0.1612], ["N", 0.0, 0.5, 0.1745], ["N", 0.1667, 0.8333, 0.1745], ["N", 0.0, 0.0, 0.1745], ["N", 0.1667, 0.3333, 0.1745], ["N", 0.3333, 0.6667, 0.1745], ["N", 0.3333, 0.1667, 0.1745], ["N", 0.5, 0.5, 0.1745], ["N", 0.6667, 0.8333, 0.1745], ["N", 0.5, 0.0, 0.1745], ["N", 0.6667, 0.3333, 0.1745], ["N", 0.8333, 0.6667, 0.1745], ["N", 0.8333, 0.1667, 0.1745], ["Ga", 0.0, 0.5, 0.215], ["Ga", 0.1667, 0.8333, 0.215], ["Ga", 0.0, 0.0, 0.215], ["Ga", 0.1667, 0.3333, 0.215], ["Ga", 0.3333, 0.6667, 0.215], ["Ga", 0.3333, 0.1667, 0.215], ["Ga", 0.5, 0.5, 0.215], ["Ga", 0.6667, 0.8333, 0.215], ["Ga", 0.5, 0.0, 0.215], ["Ga", 0.6667, 0.3333, 0.215], ["Ga", 0.8333, 0.6667, 0.215], ["Ga", 0.8333, 0.1667, 0.215], ["N", 0.1667, 0.6667, 0.2282], ["N", 0.3333, 1.0, 0.2282], ["N", 0.1667, 0.1667, 0.2282], ["N", 0.3333, 0.5, 0.2282], ["N", 0.5, 0.8333, 0.2282], ["N", 0.5, 0.3333, 0.2282], ["N", 0.6667, 0.6667, 0.2282], ["N", 0.8333, 1.0, 0.2282], ["N", 0.6667, 0.1667, 0.2282], ["N", 0.8333, 0.5, 0.2282], ["N", 0.0, 0.8333, 0.2282], ["N", 1.0, 0.3333, 0.2282], ["H", 0.3333, 1.0, 0.2493], ["H", 0.1667, 0.1667, 0.2493], ["H", 0.3333, 0.5, 0.2493], ["H", 0.5, 0.8333, 0.2493], ["H", 0.6667, 0.6667, 0.2493], ["H", 0.6667, 0.1667, 0.2493], ["H", 0.8333, 0.5, 0.2493], ["H", 0.0, 0.8333, 0.2493], ["H", 1.0, 0.3333, 0.2493], ["O", 0.7509, 0.5732, 0.8227], ["O", 0.5471, 0.8514, 0.8737], ["N", 0.0121, 0.029, 0.6202], ["Ga", 0.3644, 0.688, 0.8825], ["Ga", 0.9919, 0.6597, 0.635], ["O", 0.8976, 0.8807, 0.8119], ["Ga", 0.0294, 0.4229, 0.7323], ["N", 0.0703, 0.2747, 0.7193], ["O", 0.1519, 0.0508, 0.8586], ["Ga", 0.8332, 0.8212, 0.6909], ["O", 0.3355, 0.6652, 0.6174], ["O", 0.9941, 0.4999, 0.6207], ["O", 0.754, 0.1065, 0.7154], ["N", 0.8854, 0.1909, 0.7982], ["O", 0.3749, 0.5279, 0.866], ["O", 0.8205, 0.3705, 0.6697], ["O", 0.2033, 0.8671, 0.7481], ["Ga", 0.215, 0.9835, 0.7161], ["Ga", 0.4395, 0.9907, 0.7932], ["Ga", 0.609, 0.3984, 0.8069], ["Ga", 0.7399, 0.1445, 0.7572], ["Ga", 0.0462, 0.3773, 0.7995], ["O", 0.7222, 0.9624, 0.7653], ["O", 0.2963, 0.0417, 0.9107], ["O", 0.8243, 0.824, 0.86], ["O", 0.4389, 0.3548, 0.8254], ["Ga", 0.4717, 0.9704, 0.6884], ["O", 0.6621, 0.6302, 0.9057], ["Ga", 0.8794, 0.5211, 0.8348], ["Ga", 0.322, 0.0124, 0.9479], ["Ga", 0.3124, 0.5213, 0.7709], ["Ga", 0.4696, 0.5054, 0.8945], ["O", 0.7127, 0.3351, 0.9634], ["Ga", 0.1388, 0.1923, 0.7446], ["N", 0.3434, 0.5322, 0.6761], ["Ga", 0.7982, 0.316, 0.8917], ["Ga", 0.4037, 0.5061, 0.8288], ["Ga", 0.748, 0.4936, 0.6756], ["Ga", 0.6313, 0.146, 0.6339], ["Ga", 0.5051, 0.3437, 0.6286], ["Ga", 0.5163, 0.8264, 0.835], ["O", 0.0324, 0.5268, 0.9636], ["Ga", 0.3429, 0.5176, 0.6351], ["Ga", 0.594, 0.8232, 0.74], ["Ga", 0.663, 0.0222, 0.8889], ["Ga", 0.9132, 0.1431, 0.696], ["O", 0.4213, 0.6249, 0.9135], ["Ga", 0.3315, 0.6742, 0.699], ["O", 0.4795, 0.9781, 0.6183], ["O", 0.9798, 0.8778, 0.9085], ["O", 0.3242, 0.7414, 0.8467], ["O", 0.4935, 0.0307, 0.9616], ["Ga", 0.6275, 0.4853, 0.9336], ["O", 0.1257, 0.1951, 0.9153], ["O", 0.5537, 0.0817, 0.7639], ["Ga", 0.178, 0.6785, 0.9423], ["Ga", 0.792, 0.8087, 0.8967], ["O", 0.8397, 0.664, 0.6183], ["O", 0.5079, 0.8459, 0.7072], ["O", 0.9359, 0.3561, 0.9189], ["Ga", 0.918, 0.3346, 0.6422], ["Ga", 0.7441, 0.1737, 0.826], ["O", 0.8512, 0.9826, 0.6741], ["O", 0.9125, 0.4736, 0.8697], ["O", 0.5353, 0.3767, 0.6664], ["O", 0.2852, 0.3466, 0.765], ["N", 0.4497, 0.345, 0.9122], ["O", 0.5745, 0.0008, 0.8196], ["N", 0.8291, 0.1424, 0.9585], ["Ga", 0.7306, 0.7297, 0.8267], ["Ga", 0.6828, 0.6703, 0.6337], ["O", 0.3331, 0.6855, 0.9622], ["O", 0.7001, 0.8377, 0.6202], ["O", 0.4675, 0.1668, 0.8604], ["O", 0.1197, 0.4846, 0.7657], ["O", 0.3344, 0.1906, 0.6173], ["Ga", 0.8856, 0.0172, 0.7885], ["O", 0.9472, 0.9397, 0.9617], ["O", 0.0252, 0.5284, 0.8144], ["O", 0.3089, 0.7852, 0.7898], ["Ga", 0.4751, 0.6529, 0.9494], ["N", 0.8088, 0.1581, 0.6225], ["O", 0.7454, 0.7977, 0.7264], ["N", 0.1452, 0.6193, 0.717], ["N", 0.5531, 0.6922, 0.8195], ["O", 0.7659, 0.9531, 0.9102], ["Ga", 0.1892, 0.3437, 0.6861], ["O", 0.1605, 0.8009, 0.6199], ["Ga", 0.8506, 0.0141, 0.6349], ["N", 0.1773, 0.346, 0.9595], ["O", 0.2159, 0.6837, 0.9015], ["Ga", 0.3372, 0.149, 0.8364], ["Ga", 0.3295, 0.8166, 0.6331], ["Ga", 0.2196, 0.6473, 0.8169], ["Ga", 0.9881, 0.8007, 0.9439], ["Ga", 0.023, 0.6915, 0.7088], ["N", 0.4966, 0.4966, 0.9595], ["O", 0.7424, 0.4359, 0.9143], ["N", 0.4007, 0.6718, 0.7456], ["N", 0.5086, 0.5182, 0.6197], ["O", 0.3262, 0.1686, 0.9629], ["N", 0.0174, 0.0074, 0.7641], ["N", 0.2748, 0.1371, 0.7413], ["O", 0.9457, 0.6395, 0.6717], ["Ga", 0.9182, 0.8325, 0.743], ["Ga", 0.137, 0.0546, 0.8986], ["O", 0.6252, 0.1141, 0.6714], ["N", 0.3669, 0.0534, 0.693], ["N", 0.3071, 0.0431, 0.8045], ["Ga", 0.5089, 0.5212, 0.6867], ["N", 0.8353, 0.3368, 0.741], ["Ga", 0.3104, 0.3108, 0.9422], ["Ga", 0.0037, 0.8849, 0.845], ["Ga", 0.389, 0.228, 0.688], ["N", 0.5987, 0.4108, 0.7688], ["N", 0.6451, 0.3077, 0.6187], ["O", 0.7783, 0.1675, 0.8638], ["N", 0.6252, 0.1527, 0.9081], ["O", 0.0226, 0.7284, 0.8521], ["Ga", 0.1729, 0.1702, 0.6359], ["Ga", 0.8778, 0.4788, 0.9414], ["Ga", 0.7343, 0.2592, 0.7019], ["O", 0.1946, 0.3532, 0.6197], ["O", 0.8328, 0.6384, 0.9602], ["Ga", 0.2523, 0.7251, 0.7524], ["O", 0.4292, 0.3852, 0.7135], ["O", 0.0, 0.6543, 0.9216], ["O", 0.8922, 0.6435, 0.7407], ["N", 0.1699, 0.8388, 0.9592], ["Ga", 0.4307, 0.3185, 0.75], ["O", 0.6832, 0.3999, 0.7093], ["Ga", 0.7529, 0.4533, 0.7466], ["Ga", 0.0189, 0.2676, 0.9377], ["Ga", 0.801, 0.9654, 0.9484], ["O", 0.73, 0.3347, 0.821], ["Ga", 0.6711, 0.1644, 0.9465], ["N", 0.6973, 0.6484, 0.6731], ["Ga", 0.2015, 0.0124, 0.773], ["Ga", 0.0438, 0.6494, 0.8851], ["N", 0.2287, 0.2136, 0.6719], ["N", 0.0154, 0.8637, 0.7075], ["Ga", 0.4724, 0.1931, 0.8971], ["N", 0.2482, 0.4902, 0.8092], ["O", 0.639, 0.8151, 0.9627], ["O", 0.0092, 0.2841, 0.6678], ["O", 0.3333, 0.8007, 0.6698]]}, "structure_after_r2scan": {"lattice_angstrom": [[9.567, 5.524, 0.0], [-9.567, 5.524, 0.0], [0.0, 0.0, 48.323]], "sites_fractional": [["Ga", 0.0001, 0.4982, 0.5811], ["Ga", 0.1647, 0.8323, 0.5805], ["Ga", 0.0036, 0.0056, 0.5825], ["Ga", 0.1699, 0.3345, 0.5813], ["Ga", 0.3338, 0.6657, 0.5788], ["Ga", 0.3343, 0.1697, 0.5794], ["Ga", 0.5015, 0.5047, 0.5798], ["Ga", 0.6716, 0.8364, 0.581], ["Ga", 0.4984, 0.9985, 0.5795], ["Ga", 0.6665, 0.3303, 0.5808], ["Ga", 0.8356, 0.6665, 0.5793], ["Ga", 0.831, 0.1659, 0.5824], ["N", 0.1657, 0.6658, 0.5674], ["N", 0.3311, 0.999, 0.5677], ["N", 0.1683, 0.1695, 0.5668], ["N", 0.3337, 0.5007, 0.5666], ["N", 0.5027, 0.8329, 0.5675], ["N", 0.5018, 0.3372, 0.5667], ["N", 0.6703, 0.67, 0.5672], ["N", 0.8348, 0.0025, 0.5677], ["N", 0.6658, 0.1633, 0.5668], ["N", 0.8351, 0.499, 0.5673], ["N", 0.0016, 0.836, 0.5678], ["N", 0.0005, 0.3324, 0.5687], ["Ga", 0.1659, 0.6663, 0.5268], ["Ga", 0.3329, 1.0, 0.5269], ["Ga", 0.1664, 0.167, 0.5269], ["Ga", 0.3331, 0.4993, 0.5266], ["Ga", 0.5012, 0.8336, 0.5269], ["Ga", 0.5005, 0.334, 0.5268], ["Ga", 0.6671, 0.6674, 0.5268], ["Ga", 0.8338, 0.0008, 0.5275], ["Ga", 0.6672, 0.1664, 0.5269], ["Ga", 0.8334, 0.4995, 0.527], ["Ga", 0.0005, 0.8346, 0.5272], ["Ga", 0.9999, 0.3328, 0.5276], ["N", 0.0, 0.5, 0.5136], ["N", 0.1667, 0.8333, 0.5136], ["N", 0.0, 0.0, 0.5136], ["N", 0.1667, 0.3333, 0.5136], ["N", 0.3333, 0.6667, 0.5136], ["N", 0.3333, 0.1667, 0.5136], ["N", 0.5, 0.5, 0.5136], ["N", 0.6667, 0.8333, 0.5136], ["N", 0.5, 0.0, 0.5136], ["N", 0.6667, 0.3333, 0.5136], ["N", 0.8333, 0.6667, 0.5136], ["N", 0.8333, 0.1667, 0.5136], ["Ga", 0.0, 0.5, 0.4731], ["Ga", 0.1667, 0.8333, 0.4731], ["Ga", 0.0, 0.0, 0.4731], ["Ga", 0.1667, 0.3333, 0.4731], ["Ga", 0.3333, 0.6667, 0.4731], ["Ga", 0.3333, 0.1667, 0.4731], ["Ga", 0.5, 0.5, 0.4731], ["Ga", 0.6667, 0.8333, 0.4731], ["Ga", 0.5, 0.0, 0.4731], ["Ga", 0.6667, 0.3333, 0.4731], ["Ga", 0.8333, 0.6667, 0.4731], ["Ga", 0.8333, 0.1667, 0.4731], ["N", 0.1667, 0.6667, 0.4599], ["N", 0.3333, 1.0, 0.4599], ["N", 0.1667, 0.1667, 0.4599], ["N", 0.3333, 0.5, 0.4599], ["N", 0.5, 0.8333, 0.4599], ["N", 0.5, 0.3333, 0.4599], ["N", 0.6667, 0.6667, 0.4599], ["N", 0.8333, 1.0, 0.4599], ["N", 0.6667, 0.1667, 0.4599], ["N", 0.8333, 0.5, 0.4599], ["N", 0.0, 0.8333, 0.4599], ["N", 1.0, 0.3333, 0.4599], ["Ga", 0.1667, 0.6667, 0.4194], ["Ga", 0.3333, 1.0, 0.4194], ["Ga", 0.1667, 0.1667, 0.4194], ["Ga", 0.3333, 0.5, 0.4194], ["Ga", 0.5, 0.8333, 0.4194], ["Ga", 0.5, 0.3333, 0.4194], ["Ga", 0.6667, 0.6667, 0.4194], ["Ga", 0.8333, 1.0, 0.4194], ["Ga", 0.6667, 0.1667, 0.4194], ["Ga", 0.8333, 0.5, 0.4194], ["Ga", 0.0, 0.8333, 0.4194], ["Ga", 1.0, 0.3333, 0.4194], ["N", 0.0, 0.5, 0.4061], ["N", 0.1667, 0.8333, 0.4061], ["N", 0.0, 0.0, 0.4061], ["N", 0.1667, 0.3333, 0.4061], ["N", 0.3333, 0.6667, 0.4061], ["N", 0.3333, 0.1667, 0.4061], ["N", 0.5, 0.5, 0.4061], ["N", 0.6667, 0.8333, 0.4061], ["N", 0.5, 0.0, 0.4061], ["N", 0.6667, 0.3333, 0.4061], ["N", 0.8333, 0.6667, 0.4061], ["N", 0.8333, 0.1667, 0.4061], ["Ga", 0.0, 0.5, 0.3656], ["Ga", 0.1667, 0.8333, 0.3656], ["Ga", 0.0, 0.0, 0.3656], ["Ga", 0.1667, 0.3333, 0.3656], ["Ga", 0.3333, 0.6667, 0.3656], ["Ga", 0.3333, 0.1667, 0.3656], ["Ga", 0.5, 0.5, 0.3656], ["Ga", 0.6667, 0.8333, 0.3656], ["Ga", 0.5, 0.0, 0.3656], ["Ga", 0.6667, 0.3333, 0.3656], ["Ga", 0.8333, 0.6667, 0.3656], ["Ga", 0.8333, 0.1667, 0.3656], ["N", 0.1667, 0.6667, 0.3524], ["N", 0.3333, 1.0, 0.3524], ["N", 0.1667, 0.1667, 0.3524], ["N", 0.3333, 0.5, 0.3524], ["N", 0.5, 0.8333, 0.3524], ["N", 0.5, 0.3333, 0.3524], ["N", 0.6667, 0.6667, 0.3524], ["N", 0.8333, 1.0, 0.3524], ["N", 0.6667, 0.1667, 0.3524], ["N", 0.8333, 0.5, 0.3524], ["N", 0.0, 0.8333, 0.3524], ["N", 1.0, 0.3333, 0.3524], ["H", 0.3333, 1.0, 0.3313], ["H", 0.1667, 0.1667, 0.3313], ["H", 0.3333, 0.5, 0.3313], ["H", 0.5, 0.8333, 0.3313], ["H", 0.6667, 0.6667, 0.3313], ["H", 0.6667, 0.1667, 0.3313], ["H", 0.8333, 0.5, 0.3313], ["H", 0.0, 0.8333, 0.3313], ["H", 1.0, 0.3333, 0.3313], ["Ga", 0.0033, 0.5025, 0.0013], ["Ga", 0.1654, 0.8332, 0.9995], ["Ga", 0.9955, 0.9946, 0.9995], ["Ga", 0.1655, 0.3347, 0.9968], ["Ga", 0.3286, 0.6666, 0.0011], ["Ga", 0.3322, 0.1695, 0.002], ["Ga", 0.5015, 0.5003, 0.9995], ["Ga", 0.662, 0.8301, 0.0018], ["Ga", 0.497, 0.0009, 0.0002], ["Ga", 0.6716, 0.3331, 0.0009], ["Ga", 0.8295, 0.6625, 0.9989], ["Ga", 0.8351, 0.1655, 0.9985], ["N", 0.1668, 0.67, 0.0143], ["N", 0.331, 0.0002, 0.0135], ["N", 0.1612, 0.1644, 0.0128], ["N", 0.3331, 0.5003, 0.0129], ["N", 0.497, 0.8346, 0.0135], ["N", 0.5039, 0.3347, 0.0133], ["N", 0.6673, 0.6661, 0.0135], ["N", 0.8312, 0.9979, 0.0132], ["N", 0.6673, 0.1636, 0.0132], ["N", 0.8351, 0.5012, 0.0137], ["N", 0.9973, 0.8294, 0.0127], ["N", 0.9995, 0.3326, 0.0126], ["Ga", 0.1669, 0.6675, 0.0542], ["Ga", 0.3329, 0.9996, 0.0538], ["Ga", 0.1651, 0.1666, 0.0532], ["Ga", 0.3329, 0.4994, 0.0532], ["Ga", 0.4994, 0.8337, 0.0539], ["Ga", 0.501, 0.3341, 0.0537], ["Ga", 0.667, 0.6662, 0.0537], ["Ga", 0.8336, 0.0003, 0.0535], ["Ga", 0.6672, 0.1661, 0.0535], ["Ga", 0.8338, 0.5007, 0.0538], ["Ga", 0.9995, 0.8327, 0.0533], ["Ga", 0.0004, 0.3328, 0.0531], ["N", 0.0, 0.5, 0.067], ["N", 0.1667, 0.8333, 0.067], ["N", 0.0, 0.0, 0.067], ["N", 0.1667, 0.3333, 0.067], ["N", 0.3333, 0.6667, 0.067], ["N", 0.3333, 0.1667, 0.067], ["N", 0.5, 0.5, 0.067], ["N", 0.6667, 0.8333, 0.067], ["N", 0.5, 0.0, 0.067], ["N", 0.6667, 0.3333, 0.067], ["N", 0.8333, 0.6667, 0.067], ["N", 0.8333, 0.1667, 0.067], ["Ga", 0.0, 0.5, 0.1075], ["Ga", 0.1667, 0.8333, 0.1075], ["Ga", 0.0, 0.0, 0.1075], ["Ga", 0.1667, 0.3333, 0.1075], ["Ga", 0.3333, 0.6667, 0.1075], ["Ga", 0.3333, 0.1667, 0.1075], ["Ga", 0.5, 0.5, 0.1075], ["Ga", 0.6667, 0.8333, 0.1075], ["Ga", 0.5, 0.0, 0.1075], ["Ga", 0.6667, 0.3333, 0.1075], ["Ga", 0.8333, 0.6667, 0.1075], ["Ga", 0.8333, 0.1667, 0.1075], ["N", 0.1667, 0.6667, 0.1207], ["N", 0.3333, 1.0, 0.1207], ["N", 0.1667, 0.1667, 0.1207], ["N", 0.3333, 0.5, 0.1207], ["N", 0.5, 0.8333, 0.1207], ["N", 0.5, 0.3333, 0.1207], ["N", 0.6667, 0.6667, 0.1207], ["N", 0.8333, 1.0, 0.1207], ["N", 0.6667, 0.1667, 0.1207], ["N", 0.8333, 0.5, 0.1207], ["N", 0.0, 0.8333, 0.1207], ["N", 1.0, 0.3333, 0.1207], ["Ga", 0.1667, 0.6667, 0.1612], ["Ga", 0.3333, 1.0, 0.1612], ["Ga", 0.1667, 0.1667, 0.1612], ["Ga", 0.3333, 0.5, 0.1612], ["Ga", 0.5, 0.8333, 0.1612], ["Ga", 0.5, 0.3333, 0.1612], ["Ga", 0.6667, 0.6667, 0.1612], ["Ga", 0.8333, 1.0, 0.1612], ["Ga", 0.6667, 0.1667, 0.1612], ["Ga", 0.8333, 0.5, 0.1612], ["Ga", 0.0, 0.8333, 0.1612], ["Ga", 1.0, 0.3333, 0.1612], ["N", 0.0, 0.5, 0.1745], ["N", 0.1667, 0.8333, 0.1745], ["N", 0.0, 0.0, 0.1745], ["N", 0.1667, 0.3333, 0.1745], ["N", 0.3333, 0.6667, 0.1745], ["N", 0.3333, 0.1667, 0.1745], ["N", 0.5, 0.5, 0.1745], ["N", 0.6667, 0.8333, 0.1745], ["N", 0.5, 0.0, 0.1745], ["N", 0.6667, 0.3333, 0.1745], ["N", 0.8333, 0.6667, 0.1745], ["N", 0.8333, 0.1667, 0.1745], ["Ga", 0.0, 0.5, 0.215], ["Ga", 0.1667, 0.8333, 0.215], ["Ga", 0.0, 0.0, 0.215], ["Ga", 0.1667, 0.3333, 0.215], ["Ga", 0.3333, 0.6667, 0.215], ["Ga", 0.3333, 0.1667, 0.215], ["Ga", 0.5, 0.5, 0.215], ["Ga", 0.6667, 0.8333, 0.215], ["Ga", 0.5, 0.0, 0.215], ["Ga", 0.6667, 0.3333, 0.215], ["Ga", 0.8333, 0.6667, 0.215], ["Ga", 0.8333, 0.1667, 0.215], ["N", 0.1667, 0.6667, 0.2282], ["N", 0.3333, 1.0, 0.2282], ["N", 0.1667, 0.1667, 0.2282], ["N", 0.3333, 0.5, 0.2282], ["N", 0.5, 0.8333, 0.2282], ["N", 0.5, 0.3333, 0.2282], ["N", 0.6667, 0.6667, 0.2282], ["N", 0.8333, 1.0, 0.2282], ["N", 0.6667, 0.1667, 0.2282], ["N", 0.8333, 0.5, 0.2282], ["N", 0.0, 0.8333, 0.2282], ["N", 1.0, 0.3333, 0.2282], ["H", 0.3333, 1.0, 0.2493], ["H", 0.1667, 0.1667, 0.2493], ["H", 0.3333, 0.5, 0.2493], ["H", 0.5, 0.8333, 0.2493], ["H", 0.6667, 0.6667, 0.2493], ["H", 0.6667, 0.1667, 0.2493], ["H", 0.8333, 0.5, 0.2493], ["H", 0.0, 0.8333, 0.2493], ["H", 1.0, 0.3333, 0.2493], ["O", 0.7474, 0.5758, 0.8232], ["O", 0.5439, 0.8535, 0.8738], ["N", 0.0124, 0.0309, 0.6205], ["Ga", 0.3622, 0.6903, 0.8824], ["Ga", 0.9915, 0.6597, 0.6354], ["O", 0.8949, 0.883, 0.8117], ["Ga", 0.0283, 0.4251, 0.7324], ["N", 0.0703, 0.2775, 0.7192], ["O", 0.148, 0.0531, 0.8582], ["Ga", 0.8345, 0.8237, 0.6909], ["O", 0.3356, 0.666, 0.6176], ["O", 0.9934, 0.5001, 0.6209], ["O", 0.7548, 0.1094, 0.7155], ["N", 0.8811, 0.1921, 0.7981], ["O", 0.3757, 0.5316, 0.8662], ["O", 0.8197, 0.3708, 0.6699], ["O", 0.2043, 0.8715, 0.7483], ["Ga", 0.2156, 0.9874, 0.7162], ["Ga", 0.438, 0.9939, 0.7937], ["Ga", 0.6073, 0.4006, 0.8072], ["Ga", 0.74, 0.1482, 0.7582], ["Ga", 0.0426, 0.3792, 0.7996], ["O", 0.7206, 0.9634, 0.7654], ["O", 0.2874, 0.0518, 0.9113], ["O", 0.8207, 0.8266, 0.8597], ["O", 0.4362, 0.3573, 0.8252], ["Ga", 0.4721, 0.9716, 0.6883], ["O", 0.6617, 0.6363, 0.906], ["Ga", 0.8781, 0.526, 0.8349], ["Ga", 0.3194, 0.0171, 0.9477], ["Ga", 0.3089, 0.5234, 0.7713], ["Ga", 0.47, 0.5107, 0.8948], ["O", 0.7145, 0.3366, 0.9634], ["Ga", 0.1395, 0.1969, 0.7448], ["N", 0.3441, 0.534, 0.676], ["Ga", 0.7955, 0.3182, 0.8911], ["Ga", 0.4014, 0.5085, 0.8288], ["Ga", 0.7485, 0.4952, 0.6759], ["Ga", 0.6313, 0.1468, 0.6341], ["Ga", 0.5054, 0.3445, 0.629], ["Ga", 0.5124, 0.8279, 0.8351], ["O", 0.0323, 0.5315, 0.9636], ["Ga", 0.344, 0.5189, 0.6354], ["Ga", 0.5937, 0.8247, 0.7401], ["Ga", 0.658, 0.0251, 0.8889], ["Ga", 0.9133, 0.146, 0.6962], ["O", 0.4187, 0.6274, 0.9138], ["Ga", 0.3317, 0.6753, 0.6995], ["O", 0.4789, 0.9781, 0.6184], ["O", 0.9752, 0.878, 0.9085], ["O", 0.3205, 0.7426, 0.8468], ["O", 0.4905, 0.032, 0.9615], ["Ga", 0.6371, 0.4993, 0.934], ["O", 0.0758, 0.1815, 0.9088], ["O", 0.5539, 0.0858, 0.7647], ["Ga", 0.177, 0.6832, 0.9421], ["Ga", 0.7898, 0.8144, 0.8963], ["O", 0.8397, 0.6641, 0.6184], ["O", 0.5084, 0.8476, 0.7072], ["O", 0.9318, 0.3562, 0.9187], ["Ga", 0.9169, 0.3349, 0.6425], ["Ga", 0.7413, 0.1762, 0.826], ["O", 0.8524, 0.9853, 0.6742], ["O", 0.9125, 0.4775, 0.8697], ["O", 0.5364, 0.3782, 0.6666], ["O", 0.2855, 0.35, 0.7653], ["N", 0.4518, 0.3528, 0.9131], ["O", 0.5713, 0.004, 0.8203], ["N", 0.8271, 0.1441, 0.9585], ["Ga", 0.7268, 0.7323, 0.8266], ["Ga", 0.6833, 0.6714, 0.634], ["O", 0.3311, 0.6875, 0.9624], ["O", 0.7015, 0.8386, 0.6202], ["O", 0.4623, 0.172, 0.8609], ["O", 0.1162, 0.4798, 0.7658], ["O", 0.3348, 0.192, 0.6176], ["Ga", 0.8836, 0.0189, 0.7882], ["O", 0.9468, 0.9424, 0.9617], ["O", 0.0219, 0.5314, 0.8141], ["O", 0.3076, 0.7885, 0.79], ["Ga", 0.4766, 0.6608, 0.9493], ["N", 0.8083, 0.1586, 0.6226], ["O", 0.7461, 0.8014, 0.7263], ["N", 0.1461, 0.6228, 0.7176], ["N", 0.5494, 0.6949, 0.8193], ["O", 0.7562, 0.9519, 0.9104], ["Ga", 0.1892, 0.3453, 0.6862], ["O", 0.1601, 0.8002, 0.6199], ["Ga", 0.8506, 0.0155, 0.6353], ["N", 0.1753, 0.3364, 0.9583], ["O", 0.2152, 0.6885, 0.9016], ["Ga", 0.3328, 0.1517, 0.8365], ["Ga", 0.3293, 0.8173, 0.6335], ["Ga", 0.2164, 0.6494, 0.8169], ["Ga", 0.9852, 0.8015, 0.9434], ["Ga", 0.0236, 0.6946, 0.7094], ["N", 0.5006, 0.5057, 0.9602], ["O", 0.7425, 0.44, 0.9142], ["N", 0.3998, 0.6743, 0.7459], ["N", 0.5094, 0.5194, 0.6199], ["O", 0.3348, 0.1765, 0.9637], ["N", 0.0177, 0.011, 0.7641], ["N", 0.2753, 0.1414, 0.7412], ["O", 0.9467, 0.6408, 0.672], ["Ga", 0.9182, 0.8356, 0.7432], ["Ga", 0.1264, 0.0592, 0.8981], ["O", 0.6249, 0.1147, 0.6713], ["N", 0.3706, 0.0573, 0.6939], ["N", 0.3047, 0.0454, 0.8047], ["Ga", 0.51, 0.5241, 0.6868], ["N", 0.8341, 0.3388, 0.7413], ["Ga", 0.3326, 0.3306, 0.9452], ["Ga", 0.0004, 0.8876, 0.8446], ["Ga", 0.3902, 0.2307, 0.6885], ["N", 0.5988, 0.4143, 0.7691], ["N", 0.6449, 0.3083, 0.6188], ["O", 0.7745, 0.1703, 0.864], ["N", 0.6203, 0.1555, 0.9082], ["O", 0.0188, 0.7313, 0.8522], ["Ga", 0.1733, 0.1712, 0.6364], ["Ga", 0.8792, 0.4746, 0.9404], ["Ga", 0.7351, 0.2618, 0.7025], ["O", 0.1966, 0.3545, 0.6198], ["O", 0.826, 0.6421, 0.9599], ["Ga", 0.2563, 0.7328, 0.7523], ["O", 0.4312, 0.3894, 0.7137], ["O", 0.9985, 0.6559, 0.9217], ["O", 0.8927, 0.6463, 0.741], ["N", 0.1681, 0.8429, 0.9592], ["Ga", 0.431, 0.3233, 0.7502], ["O", 0.6848, 0.4032, 0.7095], ["Ga", 0.7529, 0.4563, 0.7468], ["Ga", 0.0182, 0.2639, 0.9354], ["Ga", 0.802, 0.9695, 0.9479], ["O", 0.7276, 0.3371, 0.8216], ["Ga", 0.669, 0.1647, 0.9462], ["N", 0.6986, 0.6505, 0.6732], ["Ga", 0.2021, 0.0168, 0.7729], ["Ga", 0.0426, 0.6532, 0.885], ["N", 0.2289, 0.2139, 0.6724], ["N", 0.0159, 0.8669, 0.7077], ["Ga", 0.4681, 0.1982, 0.8975], ["N", 0.2447, 0.4923, 0.8097], ["O", 0.64, 0.8191, 0.9629], ["O", 0.0097, 0.2853, 0.6677], ["O", 0.332, 0.8018, 0.6701]]}, "definitions": "The barrier for holes is the channel's valence edge less the insulator's, and that for electrons is the insulator's conduction edge less the channel's. By our own rule, the glass's valence edge passes over one filled level for every 20 anions, which in oxides usually puts it 0.2 to 0.7 eV under the highest, and with nitrogen can put it further. Its conduction edge passes over up to as many empty levels that are spread over fewer than ten atoms.", "run_times": ["r²SCAN and HSE06 on the channel's crystal (4 atoms): 11 s on 16 vCPUs (Intel Xeon).", "melt, quench and vibrations of the glass with PET-MAD, 6 runs (129 atoms): 2,944 to 3,300 s each on 4 vCPUs (AMD EPYC).", "r²SCAN relaxation of the glass in the DFT code, 6 runs (129 atoms): 248 to 1,184 s each on 16 vCPUs (Intel Xeon).", "levels of the glass in the DFT code, once with HSE06 and twice with dielectric-dependent PBE0, 6 runs (129 atoms): 490 to 1,210 s each on 16 vCPUs (AMD EPYC, Intel Xeon).", "melt and quench of the insulator on the channel with PET-MAD, 10 runs (314 atoms): 1,257 to 2,028 s each on 16 vCPUs (AMD EPYC, Intel Xeon).", "r²SCAN relaxation of the stack in the DFT code, 10 runs (404 atoms): 375 to 792 s each on 16 vCPUs (AMD EPYC, Intel Xeon)."]}